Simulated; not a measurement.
{"formula": "CsAgO2", "space_group": "Cmcm", "property": "effective masses", "method": {"name": "r²SCAN without spin–orbit coupling or phonons, as the bare bands' conductivity masses, averaged over each edge's carriers at 300 K", "program": "The DFT code and BoltzTraP2 26.3.1", "known_error": "We have no test on the edges of a gap that may lie between d levels, whose masses depend strongly on the functional."}, "notes": ["A carrier's mass is the harmonic mean over directions.", "The distance to the next band is the least at one k-point, among the states within 0.1 eV of the edge.", "Values are capped at 50 mₑ. A heavier mass is only rough, and the interpolation's noise can make it far too light.", "Coordinates of k are in the reciprocal axes of the conventional cell.", "The remaining notes are on the crystal's structure and ground state.", "In our tests on oxides and fluorides of Cu or Ag that is beyond divalent, the gap in r²SCAN was typically 45 to 65% narrower than HSE06's, which may itself be too wide."], "caution": "Some of these results are doubtful; see the notes after them.", "structure": {"cell": {"a": 5.099, "b": 12.719, "c": 5.965}, "sites": [["Cs", "4c", 0, 0.1956, 0.25], ["Ag", "4c", 0, 0.4976, 0.25], ["O", "8f", 0, 0.395, 0.5048]], "relaxed_in": "r²SCAN", "starting_structure": "a calculated one from the Materials Project"}, "values": {"electron_mass_mₑ": 2.3, "electron_masses_by_direction_mₑ": {"along c": 0.85, "along a": 7.7, "along b": "over 50"}, "electron_density_of_states_mass_mₑ": 7.8, "effective_density_of_conduction_states_at_300_K_per_cm3": 5.5e+20, "conduction_bottom_at": "near k = (0, 0.92, 0.46)", "distance_to_the_next_conduction_band_eV": 0.0, "hole_mass_mₑ": 2.9, "hole_masses_by_direction_mₑ": {"along c": 1.3, "along a": 6.5, "along b": 8.8}, "hole_density_of_states_mass_mₑ": 7.2, "effective_density_of_valence_states_at_300_K_per_cm3": 4.8e+20, "valence_top_at": "Γ", "distance_to_the_next_valence_band_eV": 0.0}, "ground_state": {"method": "r²SCAN", "program": "dft", "energy_above_hull_meV_per_atom": 0, "magnetic_order": "none"}, "notes_on_the_results": {"notes": ["Electrons, whose edge lies at a point near k = (0, 0.92, 0.46): 0.85 mₑ along c, 7.74 along a and 71 along b, with a harmonic mean of 2.28. Their density-of-states mass, with all bands and valleys, is 7.82 mₑ. At the edge's own wavevector, the next band lies 0.04 eV higher. Among the states within 0.1 eV of the edge, that vertical distance falls to zero.", "The gap of these bands, 1.51 eV, is well under HSE06's with spin–orbit coupling, 2.78, so their edges may be other states than the real ones, or have other shapes.", "A check of the slopes at some points suggests that the interpolation makes the electrons about 8% too light."]}, "run_times": {"this_property": ["r²SCAN single point with band energies, 2 runs (8 atoms, 48 k-points): 12 s (bands at 1 k-point) and 21 s (bands at 70 k-points) on 4 vCPUs (Intel Xeon).", "r²SCAN single point with band energies, 5 runs (8 atoms, 48 k-points): from 6 s (bands at 253 k-points) to 16 s (bands at 320 k-points) on 16 vCPUs (Intel Xeon), summing to 46 s.", "BoltzTraP2, band interpolation and Boltzmann transport (8 atoms, 4 bands, 818 irreducible k-points): 28 s on 4 vCPUs (Intel Xeon).", "Together these used 16 vCPU-minutes."]}}